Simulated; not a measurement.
{"formula": "ScPSe", "space_group": "Pnma", "property": "relaxed structure and formation energy", "method": {"name": "r²SCAN", "program": "dft", "known_error": "On compounds other than oxides and halides in our tests, it missed measured formation enthalpies by 0.06 eV per atom and volumes by 1.6% on average. Its competing phases and elements may have used any of our builds. Put on one zero, their energies agreed within 0.13 meV per atom in nine of ten, but about one magnetic run in fifty ended in another state."}, "notes": ["A learned potential took the relaxation's first steps, and DFT finished it. No distortion of lower symmetry was looked for, except any that an order of spins or orbitals brings, so the crystal may be unstable against one.", "The hull is built from a list of measured and predicted phases of these elements, in the same method. Most of those were relaxed by a learned potential and then loosely by DFT, which in a few left the potential's cell as it was.", "In our tests the cohesive energies of 22 transition metals missed by 0.4 eV per atom on average, and a compound carries its elements' errors in proportion.", "The formation energy is relative to hcp Sc (ferromagnetic in r²SCAN, unlike the real metal; the moments lower that metal by about 40 meV per Sc atom), black P (measured enthalpies usually start from red P or else from white P, which lies higher) and trigonal Se.", "Our list of phases has no other structure of this formula, so none was compared."], "caution": "Some of these results are doubtful; see the notes after them.", "structure": {"cell": {"a": 6.842, "b": 3.602, "c": 8.954}, "sites": [["Sc", "4c", 0.2239, 0.25, 0.1641], ["P", "4c", 0.0933, 0.25, 0.4618], ["Se", "4c", 0.0812, 0.25, 0.8503]], "relaxed_in": "r²SCAN", "before_relaxation": {"source": "a calculated one from the Alexandria database", "space_group": "Pnma", "cell": {"a": 6.836, "b": 3.611, "c": 8.953}, "sites": [["Sc", "4c", 0.225, 0.25, 0.1635], ["P", "4c", 0.0945, 0.25, 0.4615], ["Se", "4c", 0.0826, 0.25, 0.8515]]}}, "values": {"formation_energy_eV_per_atom": -1.4, "energy_above_hull_meV_per_atom": 71, "cohesive_energy_eV_per_atom": 4.71, "band_gap_eV": 0.0, "states_at_fermi_level_per_eV_per_atom": 0.04, "unenhanced_sommerfeld_coefficient_mJ_per_K2_per_mol_of_atoms": 0.09, "density_g_per_cm3": 4.66, "volume_Å3_per_atom": 18.39, "magnetic_order": "none", "dimensions_of_bonding": 3, "is_polar": false, "nearest_neighbours_Å": {"P–P": 2.31, "Sc–Se": 2.76}, "neighbours": {"Sc": "5 Se (2 at 2.76, 2 at 2.79 and 1 at 2.98 Å) and 4 P (1 at 2.77, 1 at 2.81 and 2 at 2.84 Å)", "P": "2 P at 2.31 Å (102° apart) and 4 Sc (1 at 2.77, 1 at 2.81 and 2 at 2.84 Å)", "Se": "5 Sc (2 at 2.76, 2 at 2.79 and 1 at 2.98 Å)"}, "shortest_distances_of_other_pairs_Å": {"Sc–Sc": 3.6}, "lowest_mixture_of_other_formulas": [{"formula": "Sc2Se3", "space_group": "Fddd", "share_of_atoms": 0.556, "formation_energy_eV_per_atom": -1.97, "structure_is_from": "the Materials Project"}, {"formula": "ScP", "space_group": "Fm-3m", "share_of_atoms": 0.222, "formation_energy_eV_per_atom": -1.693, "structure_is_from": "the Materials Project"}, {"formula": "P", "share_of_atoms": 0.222}], "energy_above_that_mixture_meV_per_atom": 71}, "notes_on_the_results": {"notes": ["The states at the Fermi level are averaged over about 0.1 eV. Its bands overlap so little that this average may be what gives it most of them, so they and the Sommerfeld coefficient are only rough.", "Through its 4 P and 5 Se, Sc shares faces with 4 Sc, edges with 8 Sc, and corners with 4 Sc.", "No lower state came from starting with parallel spins.", "It has no gap, as the valence and conduction bands overlap, by at least 0.07 eV.", "Its bands, in r²SCAN, touch or overlap only slightly, and that functional can close a real gap."]}, "run_times": {"relaxation_and_ground_state": ["The learned potential PET-MAD, first guess at the structure, which DFT may not use (12 atoms): 12 s on 4 vCPUs (AMD EPYC).", "r²SCAN single point, 5 runs (12 atoms): from 12 s (144 k-points, light settings) to 26 s (400 k-points) on 4 vCPUs (AMD EPYC), summing to 87 s.", "r²SCAN relaxation (12 atoms, 168 k-points, 7 steps): 12 s on 16 vCPUs (AMD EPYC).", "r²SCAN single point with band energies, 2 runs (12 atoms, 192 k-points): 12 s (bands at 198 k-points) and 18 s (bands at 590 k-points) on 16 vCPUs (AMD EPYC).", "r²SCAN single point with band energies (12 atoms, 192 k-points, bands at 15 k-points): 16 s on 4 vCPUs (AMD EPYC).", "Together these used 19 vCPU-minutes."]}}